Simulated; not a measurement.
{"formula": "Cr3P", "space_group": "Pm-3n", "property": "a calculation that gave no result", "of": {"calculation": "magnetocrystalline anisotropy", "settings": {"functional": "r2SCAN", "self-consistent": false}}, "method": {"name": "magnetocrystalline anisotropy, for the crystal as relaxed in r²SCAN", "program": "dft"}, "notes": ["The remaining notes are on the crystal's structure and ground state.", "r²SCAN puts the magnetic metals Cr, Fe and Co too low in energy beside many of their compounds, so one that has been made can seem unstable, most of all where that element is among its competing phases."], "caution": "The crystal's structure or ground state is in some doubt; see the notes after the results.", "structure": {"cell": {"a": 4.425}, "sites": [["Cr", "6c", 0.25, 0, 0.5], ["P", "2a", 0, 0, 0]], "relaxed_in": "r²SCAN", "starting_structure": "a calculated one from the Alexandria database"}, "ground_state": {"method": "r²SCAN", "program": "dft", "energy_above_hull_meV_per_atom": 128, "magnetic_order": "antiferromagnetic", "kind_of_order_is_decided_in_this_method": false}, "notes_on_the_results": {"notes": ["The anisotropy is not settled, since the spins' response to spin–orbit coupling comes out unstable. An unstable response may be the method's fault, or the calculated collinear order may be no minimum.", "The remaining notes are on the crystal's structure and ground state.", "Another structure of this formula, one built by analogy with a form of V₃P, in space group P4_2/n, lies 84 meV per atom below the crystal.", "Another structure of this formula, one from the Materials Project in space group I-4, lies 79 meV per atom below the crystal.", "The magnetic order is undecided, since the lowest states are too close to rank with confidence. DFT often gives a metal weak moments that the real one lacks, so this one's may not be real."]}, "run_times": {"this_calculation": ["r²SCAN single point with force-theorem magnetic anisotropy, stopped by an error, 3 runs (8 atoms, 500 k-points, spin-polarised): 37 to 75 s each on 16 vCPUs (AMD EPYC), summing to 2.6 min."]}}